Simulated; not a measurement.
{"formula": "CoV3(PO4)4", "space_group": "P1", "property": "band gap and magnetic moments under pressure", "method": {"name": "r²SCAN+U (U = 2.3 eV on Co and 1 eV on V), from cells of slightly less and more volume with the shape and atoms relaxed, at 0 K", "program": "dft", "known_error": "In our tests of r²SCAN on nine mostly stiff crystals without moments, the gap's dE/d ln V was on average 1.0 eV from the measured one and its dE/dP 7 meV per GPa, though a soft crystal's error per GPa can be many times that, and those tests say nothing of a magnet's slopes."}, "notes": ["The remaining notes are on the crystal's structure and ground state.", "In our tests on oxides, the gap in r²SCAN with a U missed measured ones by 0.5 eV on average, and was about as often too wide as too narrow.", "r²SCAN+U can choose the wrong magnetic order, or give one to a crystal that really has none.", "With a U, an order of the d orbitals can distort a crystal far more than it really does."], "caution": "Some of these results are doubtful; see the notes after them.", "structure": {"cell": {"a": 4.807, "b": 5.765, "c": 9.841, "alpha": 89.94, "beta": 89.31, "gamma": 89.82}, "sites": [["Co", "1a", 0, 0, 0], ["V", "1a", 0.0989, 0.5007, 0.5464], ["V", "1a", 0.5018, 0.5018, 0.0581], ["V", "1a", 0.5988, 0.0053, 0.5094], ["P", "1a", 0.1653, 0.9966, 0.6854], ["P", "1a", 0.4842, 0.0015, 0.1899], ["P", "1a", 0.6713, 0.5045, 0.3692], ["P", "1a", 0.9399, 0.5, 0.8768], ["O", "1a", 0.225, 0.005, 0.8339], ["O", "1a", 0.2488, 0.5016, 0.9102], ["O", "1a", 0.3147, 0.2029, 0.6062], ["O", "1a", 0.3151, 0.789, 0.6116], ["O", "1a", 0.3439, 0.2162, 0.1161], ["O", "1a", 0.3437, 0.7895, 0.114], ["O", "1a", 0.3617, 0.5026, 0.3959], ["O", "1a", 0.3977, 0.9968, 0.3382], ["O", "1a", 0.7357, 0.5022, 0.217], ["O", "1a", 0.7786, 0.7022, 0.9485], ["O", "1a", 0.7795, 0.2993, 0.9497], ["O", "1a", 0.7928, 0.0007, 0.1721], ["O", "1a", 0.8181, 0.7112, 0.4416], ["O", "1a", 0.8198, 0.2984, 0.4436], ["O", "1a", 0.8566, 0.995, 0.6561], ["O", "1a", 0.9102, 0.498, 0.7242]], "relaxed_in": "r²SCAN+U (U = 2.3 eV on Co and 1 eV on V)", "starting_structure": "a calculated one from the Materials Project"}, "values": {"gap_slope_with_pressure_meV_per_GPa": null, "gap_slope_with_log_volume_eV": null, "least_direct_gap_slope_with_log_volume_eV": -3.18, "log_moment_slope_with_log_volume": 0.04, "hydrostatic_bulk_modulus_GPa": 54.9}, "ground_state": {"method": "r²SCAN+U", "program": "dft", "energy_above_hull_meV_per_atom": 46, "band_gap_eV": 0.31, "magnetic_order": "ferrimagnetic"}, "notes_on_the_results": {"notes": ["With 1% less and more volume (steps of 0.01 in ln V), and the shape and atoms relaxed, in the same magnetic order, the pressure changes by +0.56 and −0.54 GPa, which is a bulk modulus of 54.9 GPa. Each 1% of volume changes a by 0.36%, b by 0.31% and c by 0.33%, and the angles too.", "The r²SCAN+U gap changes by +47 meV when squeezed and by −58 meV when stretched. Those make no single slope. The squeezed side alone gives a dE/d ln V of −4.71 eV and the stretched side −5.79, and neither counts as a result.", "The least direct gap changes by +30 meV when squeezed and by −34 meV when stretched, so its dE/d ln V is −3.18 eV and its dE/dP is 58.0 meV per GPa.", "The integral of the spin density's size, which is 0.35 μB per atom, changes by −0.05% when squeezed and by +0.03% when stretched, so d ln m/d ln V is 0.04. The net moment doesn't change.", "The remaining notes are on the crystal's structure and ground state.", "The crystal's structure is within 0.1 Å of space group Pm.", "The crystal's relaxation began in space group Pm with 24 atoms in the primitive cell, and didn't keep that symmetry."]}, "run_times": {"this_property": ["r²SCAN+U relaxation in a fixed cell, 11 runs (24 atoms, 144 k-points, spin-polarised): from 71 s (2 steps) to 6.8 min (8 steps) on 16 vCPUs (AMD EPYC), summing to 50 min.", "r²SCAN+U single point with band energies, 3 runs (24 atoms, 144 k-points, spin-polarised): from 48 s (bands at 62 k-points) to 70 s (bands at 61 k-points) on 16 vCPUs (AMD EPYC), summing to 3.0 min.", "Together these used 14 vCPU-hours."]}}